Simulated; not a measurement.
{"formula": "GeS2", "space_group": "I-42d", "property": "point defect", "of": {"defect": "interstitial Ge"}, "method": {"name": "HSE06 supercell at one k-point, with the atoms held where r²SCAN left them after a search in PBEsol, and corrected for its size", "program": "VASP 6.6.1, with our DFT code for the band gap and the permittivities, and pydefect 0.10.1 for the correction", "known_error": "This sort of defect wasn't checked systematically, but donors' levels deeper than 0.1 eV were 0.3 eV from measured ones on average, and anion vacancies' 0.5 eV."}, "notes": ["Charges from +4 to −2 were calculated, in a supercell of 48 atoms whose images lie 11.4 Å apart. There, at one mean-value k-point, away from Γ, VASP relaxed 30 defect structures with PBEsol, and then, with r²SCAN, the best at each charge that the defect held. A relaxation stops, often at its first step in the second functional, once it is predicted to gain under 4 meV more in the first or 8 meV in the second, and that gain is counted. One that runs out of steps may have up to 50 meV left. The size correction (after Kumagai and Oba) uses a static permittivity of 7.5 to 9.0 by axis.", "Only the nearest neighbours are listed, so longer bonds may be left out.", "The remaining notes are on the crystal's structure and ground state.", "The measured crystal that matches it was made under high pressure, and may be only metastable at normal pressure.", "A real form can lie above another if it is made at high pressure or temperature. DFT can also misrank two forms, as r²SCAN puts rutile above anatase, and hcp Co above bcc.", "The gap in r²SCAN is typically 20 to 30% too narrow, by our tests."], "caution": "Some of these results are doubtful; see the notes after them.", "values": {"host_band_gap_eV": 3.7, "stable_charges": [2, 0, -2], "transition_levels": [{"charges": "+2/0", "above_valence_band_eV": 1.87, "below_conduction_band_eV": 1.83}, {"charges": "0/-2", "above_valence_band_eV": 2.75, "below_conduction_band_eV": 0.95}]}, "structure": {"cell": {"a": 5.676, "c": 9.018}, "sites": [["Ge", "4a", 0, 0, 0], ["S", "8d", 0.2283, 0.25, 0.125]], "relaxed_in": "r²SCAN", "starting_structure": "a measured one from the Crystallography Open Database"}, "ground_state": {"method": "r²SCAN", "program": "our DFT code", "energy_above_hull_meV_per_atom": 7, "magnetic_order": "none"}, "notes_on_the_results": {"notes": ["VASP then ran HSE06 on seven of the defect's structures and on the perfect cell, with the atoms held. Those are the states that were stable in r²SCAN or might become so, and the hybrid hasn't tested any other charge. The valence-band top is the perfect cell's highest level, moved by r²SCAN's step from its k-point to the true top, and the gap of 3.7 eV is HSE06's by our DFT code.", "As the Fermi level rises through the gap, the defect's charge goes from +2 to 0, then −2. (+2/0) lies 1.87 eV above the valence-band top and 1.83 eV below the conduction-band bottom. It takes more than one electron at once (negative U), and there the charge +1 lies 0.65 eV higher. (0/−2) lies 2.75 eV above the valence-band top and 0.95 eV below the conduction-band bottom. It takes more than one electron at once (negative U), and there the charge −1 lies 0.20 eV higher.", "Counting from the valence-band top, the study from r²SCAN's energies, in the same gap, has (+2/0) at 1.82 eV; (0/−2) at 2.67 eV.", "At a charge of +2, it has 6 S at 2.59 to 2.93 Å. At a charge of 0, it has 2 S at 2.32 to 2.73 Å and 1 Ge at 2.58 Å, and one S atom has moved 1.2 Å away from it. At a charge of −2, it has 2 S at 2.37 Å and 1 Ge at 2.49 Å, and one S atom has moved 1.1 Å off its site.", "At a charge of 0 and −2 at least one starting structure didn't settle, or rearranged the whole cell, and is left out.", "HSE06 often makes so wide a gap too narrow, by a few tenths of an eV or, in the widest, by over 2 eV, so levels may lie further from one edge or both than is given, and one just inside the true gap may be missed.", "The remaining notes are on the crystal's structure and ground state.", "Its volume ends 6% larger than in the measured structure from which it began, which is beyond the usual error.", "The crystal lies 7 meV per atom above another structure of this formula, a measured one (COD 2106673) in space group P2_1/c, whose strongest bonds, judged by their lengths, form layers."]}, "run_times": {"this_property": ["Our DFT code, r²SCAN single point (6 atoms, 75 k-points): 5 s on 4 vCPUs (AMD EPYC).", "Our DFT code, HSE06 single point with band energies (6 atoms, 75 k-points, bands at 7 k-points): 40 s on 16 vCPUs (AMD EPYC).", "Our DFT code, r²SCAN single point with band energies (6 atoms, 5×5×5 k-mesh, bands at 4 k-points): 6 s on 4 vCPUs (AMD EPYC).", "Our DFT code, r²SCAN DFPT Γ-point phonons, permittivity and Born charges with their ground state (6 atoms, 75 k-points, further k-points of its own for the field's response): 14 s on 16 vCPUs (AMD EPYC).", "pydefect, finite-size charge corrections, 36 runs: 1 to 3 s each on 4 vCPUs (AMD EPYC), summing to 69 s.", "Its runs, timed or not, include those on the perfect crystal, and the semilocal search for the defect's structures."]}}